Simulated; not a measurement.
{"formula": "NdOBr", "space_group": "P4/nmm", "property": "Seebeck coefficient against doping and temperature", "of": {"carriers": "electrons"}, "method": {"name": "Boltzmann equation at a constant relaxation time, on HSE06's bands without spin–orbit coupling, as our own script fitted them to its levels and r²SCAN's", "program": "Our DFT code and BoltzTraP2 26.3.1", "known_error": "In our only tests with gaps over 1 eV in r²SCAN, on three oxides and TiCoSb, whose gaps reach 2.2 eV, it fell short of all 14 measured coefficients, typically by a third. Those tests were with spin–orbit coupling. Our checks add no k-points between the lines that a note describes, so a value can occasionally be off by several times what they show, above all where many bands cross near an edge, as in a supercell."}, "notes": ["Each mass is that of one parabolic band with as many electrons and the same conductivity or Seebeck coefficient.", "The values without an axis are for grains of all orientations side by side.", "While one sign of carrier conducts, the coefficient depends on how the relaxation time changes with energy, and not on its length. The second set of values has scattering in proportion to the density of states, which in doped crystals missed measurements by more, nearly always falling short, and sometimes had the wrong sign.", "Doping only moves the Fermi level in the static crystal's bands, which is crude at 10²¹ per cm³. Phonon drag and polarons are left out, and whether the crystal can be so doped or so heated isn't calculated.", "The remaining notes are on the crystal's structure and ground state.", "Nd is calculated as trivalent, with its 4f electrons held in the core, so their moment and levels are left out. Its PAW file is pslibrary's, regenerated with an added f projector that was set by agreement with VASP.", "The gap in r²SCAN is usually too narrow, but the 4f levels that are left out, above all Pr's and Tb's, can really lie inside a wide gap, and make the real one narrower still."], "caution": "Some of these results are doubtful; see the notes after them.", "structure": {"origin_choice": 2, "cell": {"a": 4.013, "c": 8.189}, "sites": [["Nd", "2c", 0.25, 0.25, 0.1462], ["O", "2a", 0.75, 0.25, 0], ["Br", "2c", 0.25, 0.25, 0.6584]], "relaxed_in": "r²SCAN", "starting_structure": "a measured one from the Crystallography Open Database"}, "values": {"net_doping_per_cm3": [1e+18, 1e+19, 1e+20, 1e+21], "seebeck_coefficient_microvolt_per_K": {"300 K": [-472, -282, -160, -118], "600 K": [-693, -498, -320, -178], "900 K": [-787, -589, -395, -216]}, "seebeck_coefficient_with_scattering_by_density_of_states_microvolt_per_K": {"300 K": [-402, -210, -46, -12], "600 K": [-523, -326, -143, -39], "900 K": [-617, -420, -228, -86]}, "seebeck_coefficient_by_axis_microvolt_per_K": {"a": {"300 K": [-466, -275, -147, -109], "600 K": [-676, -480, -305, -172], "900 K": [-778, -581, -388, -213]}, "c": {"300 K": [-492, -303, -193, -131], "600 K": [-729, -532, -350, -186], "900 K": [-802, -604, -408, -220]}}, "conductivity_over_relaxation_time_1e18_per_ohm_m_s": {"300 K": [0.038, 0.38, 3.5, 28], "600 K": [0.031, 0.31, 3.0, 27], "900 K": [0.027, 0.27, 2.6, 25]}, "conductivity_over_relaxation_time_by_axis_1e18_per_ohm_m_s": {"a": {"300 K": [0.043, 0.43, 3.8, 26], "600 K": [0.031, 0.31, 3.0, 25], "900 K": [0.025, 0.25, 2.5, 23]}, "c": {"300 K": [0.028, 0.28, 2.9, 33], "600 K": [0.03, 0.3, 3.1, 31], "900 K": [0.029, 0.29, 2.9, 29]}}, "fermi_level_above_the_conduction_band_bottom_eV": {"300 K": [-0.07, -0.01, 0.08, 0.2], "600 K": [-0.23, -0.11, 0.02, 0.17], "900 K": [-0.44, -0.26, -0.08, 0.12]}, "conductivity_mass_in_electron_masses": {"300 K": [0.74, 0.74, 0.81, 0.99], "600 K": [0.91, 0.91, 0.94, 1.0], "900 K": [1.1, 1.1, 1.1, 1.1]}, "seebeck_mass_in_electron_masses": {"300 K": [0.85, 0.88, 1.4, 4.4], "600 K": [2.4, 2.4, 2.8, 4.0], "900 K": [3.2, 3.3, 3.3, 3.7]}, "highest_power_factor_over_relaxation_time_1e10_W_per_m_K2_s": {"300 K": 39, "600 K": 85, "900 K": 110}, "doping_at_that_power_factor_per_cm3": {"300 K": 1e+21, "600 K": 1e+21, "900 K": 1e+21}, "seebeck_coefficient_at_that_power_factor_microvolt_per_K": {"300 K": -118, "600 K": -178, "900 K": -216}, "gap_of_these_bands_eV": 5.64}, "ground_state": {"method": "r²SCAN", "program": "our DFT code", "energy_above_hull_meV_per_atom": 0, "magnetic_order_without_4f_moments": "none"}, "notes_on_the_results": {"notes": ["The bands are r²SCAN's, corrected by a fit to HSE06's own levels at 60 k-points. Near the edges the fit misses a point that is left out of it by about 6 meV, on average.", "The bands have a gap of 5.64 eV, against a gap of 4.96 eV in r²SCAN. The 4f electrons of Nd are held in the core. That leaves out their moments, which would scatter the carriers, and their levels, which may lie in the gap and trap them.", "Within 0.3 eV of their bottom, the conduction bands have minima at Γ (one valley), at a point near k = (0.33, 0.33, 0.1) (8 valleys, 0.15 eV higher), at Γ (one valley, 0.17 eV higher) and at Γ (one valley, 0.27 eV higher). Here k is in the reciprocal axes of the conventional cell. Valleys with a barrier of under 15 meV between them count as one. Where two bands cross, the interpolation can make the crossing look like a valley.", "These bands leave out spin–orbit coupling, which our DFT code can't give with the PAW files that we made to hold 4f in the core. It would change the coefficient wherever it splits or moves a band's edge. In VASP's r²SCAN, the bands have a gap of 4.84 eV with it, and a gap of 4.96 eV without.", "The sums count the calculated bands' states within 1.2 eV of the band edges, with BoltzTraP2's limit on the Fermi function's argument (fd._FD_XMAX) set to 60. For the second set, our script finds the mean squared velocity at each energy in bins of 0.005 meV, on up to eight randomly shifted k-meshes.", "BoltzTraP2 interpolated the bands from 506 k-points that symmetry leaves distinct, and misses further points near the edges by about 1 meV. The crystal's lattice planes lie up to 8.2 Å apart, so each k-point near a band edge was put on a line of 12 across the zone, at right angles to those planes. As a check, the sums were repeated with lines of half as many, and with a Fourier series that is smoother from one line to the next, each time with other random shifts. That changes the given tables of Seebeck coefficients and conductivities by 2% or less, with a coefficient's size taken as at least 86 μV/K and at most 500.", "The highest power factor is sought among the dopings of 10¹⁷ to 10²¹ per cm³ that give the coefficient the carriers' own sign, and leave the Fermi level within 0.5 eV of the gap. At 300, 600 and 900 K it is still rising at one of those limits.", "The remaining notes are on the crystal's structure and ground state.", "Its volume ends 7% larger and its cell's c ends 7% longer than in the measured structure from which it began, which is beyond the usual error."]}, "run_times": {"this_property": ["Our DFT code, r²SCAN single point with band energies, 4 runs (6 atoms, 64 k-points): from 7 s (bands at 46 k-points) to 10 s (bands at 40 k-points) on 4 vCPUs (AMD EPYC), summing to 33 s.", "Gaussian-process model of a hybrid's correction to the bands, 3 runs: 1 s each on 4 vCPUs (Intel Xeon), summing to 3 s.", "Our DFT code, HSE06 single point with band energies, 2 runs (6 atoms, 75 k-points, light settings): 1.8 min (bands at 20 k-points) and 1.8 min (bands at 28 k-points) on 16 vCPUs (AMD EPYC).", "Our DFT code, r²SCAN single point with band energies, 2 runs (6 atoms, 64 k-points, bands at 171 k-points): 12 to 13 s each on 16 vCPUs (Intel Xeon).", "BoltzTraP2, band interpolation and Boltzmann transport, 3 runs (6 atoms, 10 bands): from 19 s (321 irreducible k-points) to 26 s (506 irreducible k-points) on 4 vCPUs (AMD EPYC), summing to 65 s.", "BoltzTraP2, band interpolation and search for valleys (6 atoms, 10 bands, 170 irreducible k-points): 2 s on 4 vCPUs (AMD EPYC).", "Together these used 70 vCPU-minutes."]}}